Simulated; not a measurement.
{"formula": "LiInTeSe", "space_group": "Cc", "property": "refractive index and optical absorption", "method": {"name": "r²SCAN+rVV10 by independent particles, moved to HSE06's gap, without excitons, local fields, phonons or spin–orbit coupling", "program": "dft", "known_error": "In our tests on 54 crystals with direct gaps over 1.2 eV, it missed the refractive index measured below the gap by 3% on average, while Abbe numbers were about a quarter too high, and absorption near the edge was often only half the measured."}, "notes": ["If p, d or f levels of Te form a band edge, spin–orbit coupling mixes them, which can shrink the spread between polarisations.", "The onsets share the error of HSE06's gap. In our tests on 150 semiconductors to which it gave 1 to 4 eV, HSE06 missed the measured gap by 0.3 eV on average, and was up to about 1 eV too narrow in ionic ones.", "The remaining notes are on the crystal's structure and ground state.", "The gap in r²SCAN+rVV10 is typically 20 to 30% too narrow, by our tests.", "With spin–orbit coupling a gap in r²SCAN+rVV10 is usually too narrow, so it needn't be nearer the real one than the gap without."], "caution": "Some of these results are doubtful; see the notes after them.", "structure": {"cell": {"a": 8.766, "b": 8.769, "c": 7.408, "beta": 125.15}, "sites": [["Li", "4a", 0, 0.145, 0], ["In", "4a", 0.0274, 0.3822, 0.5004], ["Te", "4a", 0.1392, 0.117, 0.7511], ["Se", "4a", 0.1472, 0.3748, 0.2497]], "relaxed_in": "r²SCAN+rVV10", "starting_structure": "a calculated one from the Open Quantum Materials Database"}, "values": {"refractive_index_at_long_wavelengths": 2.47, "electronic_permittivity": 6.12, "refractive_index_at_589_nm": 2.74, "refractive_index_at_589_nm_by_polarisation": {"at 21° from a": 2.71, "along b": 2.73, "at 14° from c": 2.78}, "birefringence_at_long_wavelengths": 0.013, "birefringence_at_589_nm": 0.065, "abbe_number": null, "onset_of_direct_absorption_at_1_per_μm_eV": 2.36, "onset_above_band_gap_eV": 0.1, "onset_of_direct_absorption_at_10_per_μm_eV": 2.96, "direct_absorption_at_589_nm_per_μm": 0, "efficiency_of_an_ideal_solar_cell_0.5_μm_thick_by_direct_absorption_percent": 14.6}, "ground_state": {"method": "r²SCAN+rVV10", "program": "dft", "energy_above_hull_meV_per_atom": 7, "magnetic_order": "none"}, "notes_on_the_results": {"notes": ["Every transition is moved up by 0.41 eV, which makes the least direct gap 2.26 eV, as in HSE06. That is also its band gap.", "The transition across r²SCAN+rVV10's least direct gap, at Γ, is allowed: its Kane energy 2|p|²/m is 2.80 eV, as a mean over polarisations.", "Some polarisation reaches 1 per μm at 2.28 eV, and at 2.62 eV all of them do, a spread of 0.34 eV. The first polarisation lies at 3° from c and the last perpendicular to the bc plane, 88° apart.", "Up to 9 eV, the mean ε₂, smoothed by 0.1 eV, has a peak of 8.5 at 6.0 eV.", "The mean index rises by 0.3059 from 656 to 486 nm, for an Abbe number of 5.7, which doesn't count, since the crystal absorbs at or near those wavelengths.", "Sunlight (AM1.5G) offers 9.5 mA/cm² above the band gap of 2.26 eV, of which a film 500 nm thick on a mirror, with no reflection at its front, absorbs 8.1. With only the radiative loss of a perfect absorber with that gap, a film's efficiency would be 14.6%.", "Spin–orbit coupling, which is left out, narrows the least direct gap by 0.16 eV, and may move the onsets by as much. The absorption at 589 nm could then be much stronger."]}, "run_times": {"this_property": ["HSE06 single point with band energies (8 atoms, 45 k-points, bands at 4 k-points): 21 s on 16 vCPUs (Intel Xeon).", "r²SCAN+rVV10 single point with independent-particle optics (8 atoms, 75 k-points, 90 bands, k·p interpolation between the k-points): 66 s on 4 vCPUs (Intel Xeon).", "r²SCAN+rVV10 single point with independent-particle optics (8 atoms, 75 k-points, 1 k-point for the optics, 16 empty bands): 44 s on 4 vCPUs (Intel Xeon).", "Together these used 13 vCPU-minutes."]}}